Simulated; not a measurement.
{"formula": "Ag2PdCr2S6", "space_group": "C2/m", "property": "band gap", "method": {"name": "HSE06, without phonons or spin–orbit coupling", "program": "dft", "known_error": "In our tests on 44 magnetic insulators of 3d metals, HSE06 missed the measured gap, mostly an edge of absorption, by 0.7 eV on average, and was usually too wide."}, "notes": ["Whether the gap is direct is judged in the zone of the magnetic cell, which is twice as large as the crystal's primitive cell and folds its bands.", "HSE06 can open a false gap in a magnetic chalcogenide, pnictide or intermetallic compound of V, Cr, Fe, Co or Ni that is really a metal, or make a real gap far too wide: in one of our tests three times the measured one.", "The remaining notes are on the crystal's structure and ground state.", "r²SCAN can choose the wrong magnetic order, or give one to a crystal that really has none."], "values": {"band_gap_eV": 1.55, "gap_type": "indirect", "least_direct_gap_eV": 1.71}, "structure": {"cell": {"a": 6.089, "b": 10.389, "c": 7.16, "beta": 96.99}, "sites": [["Ag", "4g", 0, 0.1507, 0], ["Pd", "2c", 0, 0, 0.5], ["Cr", "4h", 0, 0.3426, 0.5], ["S", "4i", 0.3542, 0, 0.6917], ["S", "8j", 0.1403, 0.1678, 0.3223]], "relaxed_in": "r²SCAN", "starting_structure": "a calculated one from the Alexandria database"}, "ground_state": {"method": "r²SCAN", "program": "dft", "energy_above_hull_meV_per_atom": 52, "band_gap_eV": 1.02, "magnetic_order": "antiferromagnetic"}, "run_times": {"this_property": ["HSE06 single point with band energies (22 atoms, 24 k-points, bands at 6 k-points, spin-polarised): 2.0 min on 16 vCPUs (AMD EPYC)."]}}